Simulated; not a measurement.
{"formula": "TaV14W", "space_group": "Cmmm", "property": "plasma frequency and Fermi velocity", "method": {"name": "r²SCAN", "program": "The DFT code and BoltzTraP2 26.3.1", "known_error": "In our tests on 28 metals, its plasma frequencies missed the measured ones by 13% in the median and were mostly too high, most of all in the magnets Fe and FeSn, at 1.7 and 2.6 times the measured."}, "notes": ["BoltzTraP2 interpolated the bands from 5412 irreducible k-points. The sums over the Fermi surface are at 300 K, without spin–orbit coupling. The plasma frequency is Drude's, unscreened. All electrons are taken to have one mean free path λ, which isn't calculated. Correlations that make electrons heavier are left out.", "These are the figures of the magnetic order that is given, and can change much with that order.", "The remaining notes are on the crystal's structure and ground state.", "r²SCAN can give a metal moments that are too large, or that the real one lacks, and can choose the wrong order."], "caution": "The crystal's structure or ground state is in some doubt; see the notes after the results.", "values": {"plasma_frequency_eV": 4.91, "rms_fermi_velocity_1e5_m_per_s": 3.2, "resistivity_times_mean_free_path_1e-16_ohm_m2": 7.24, "lowest_plasma_frequency_eV": 4.06, "highest_plasma_frequency_eV": 6.0, "resistivity_times_mean_free_path_along_best_axis_1e-16_ohm_m2": 5.0, "resistivity_times_mean_free_path_along_worst_axis_1e-16_ohm_m2": 10.5}, "structure": {"cell": {"a": 6.065, "b": 8.571, "c": 8.532}, "sites": [["Ta", "2a", 0, 0, 0], ["V", "2c", 0.5, 0, 0.5], ["V", "2d", 0, 0, 0.5], ["V", "4e", 0.25, 0.25, 0], ["V", "4f", 0.25, 0.25, 0.5], ["V", "8n", 0, 0.2489, 0.257], ["V", "8o", 0.2537, 0, 0.2603], ["W", "2b", 0.5, 0, 0]], "relaxed_in": "r²SCAN", "starting_structure": "a calculated one from the Alexandria database"}, "ground_state": {"method": "r²SCAN", "program": "dft", "energy_above_hull_meV_per_atom": 49, "magnetic_order": "antiferromagnetic"}, "notes_on_the_results": {"notes": ["The plasma frequency is 6.00 eV along a, 4.46 along b and 4.06 along c, with a root mean square of 4.91. On their own k-mesh, these sums have 1.25 states per eV and atom at the Fermi level.", "The resistivity times λ is 5.00 × 10⁻¹⁶ Ω m² along a, 8.40 along b and 10.5 along c, with a harmonic mean of 7.24.", "The remaining notes are on the crystal's structure and ground state.", "In its magnetic order, a distortion strains the crystal by up to 0.5%, which is averaged out in the structure that is given."]}, "run_times": {"this_property": ["r²SCAN single point with band energies, 26 runs (16 atoms, 968 k-points, spin-polarised): from 2.6 min to 9.2 min (both of those: bands at 320 k-points) on 16 vCPUs, summing to 2.1 h.", "BoltzTraP2, band interpolation and Boltzmann transport, 4 runs (16 atoms): from 12 s (34 bands, 115 irreducible k-points) to 40 s (36 bands, 1,998 irreducible k-points) on 4 vCPUs (AMD EPYC), summing to 84 s.", "BoltzTraP2, band interpolation and Boltzmann transport (16 atoms, 36 bands, 5,412 irreducible k-points): 94 s on 32 vCPUs (Intel Xeon).", "Together these used 34 vCPU-hours."]}}